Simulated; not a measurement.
{"formula": "Cd3ZnS4", "space_group": "P-43m", "property": "point defect", "of": {"defect": "S vacancy"}, "method": {"name": "DD-RSH-CAM supercell at one k-point, with the atoms held where r²SCAN left them after a search in PBEsol, and corrected for its size", "program": "VASP 6.6.1, with our DFT code for the band gap and the permittivities, and pydefect 0.10.1 for the correction", "known_error": "Seven anion vacancies' levels were 0.2 eV from measured ones on average."}, "notes": ["The remaining notes are on the crystal's structure and ground state.", "The gap in r²SCAN is typically 20 to 30% too narrow, by our tests."], "values": {"host_band_gap_eV": 2.93, "stable_charges": [2, 0], "transition_levels": [{"charges": "+2/0", "above_valence_band_eV": 1.68, "below_conduction_band_eV": 1.25}]}, "structure": {"cell": {"a": 5.753}, "sites": [["Cd", "3c", 0, 0.5, 0.5], ["Zn", "1a", 0, 0, 0], ["S", "4e", 0.2365, 0.2365, 0.2365]], "relaxed_in": "r²SCAN", "starting_structure": "a calculated one from the Materials Project"}, "ground_state": {"method": "r²SCAN", "program": "our DFT code", "energy_above_hull_meV_per_atom": 13, "magnetic_order": "none"}, "notes_on_the_results": {"notes": ["Charges from +2 to −2 were calculated, in a supercell of 48 atoms whose images lie 10.0 Å apart. There, at one mean-value k-point, away from Γ, VASP relaxed 14 defect structures with PBEsol, and then, with r²SCAN, the best at each charge that the defect held. A relaxation stops, often at its first step in the second functional, once it is predicted to gain under 4 meV more in the first or 8 meV in the second, and that gain is counted. One that runs out of steps may have up to 50 meV left. The size correction (after Kumagai and Oba) uses a static permittivity of 9.1.", "VASP then ran DD-RSH-CAM on five of the defect's structures and on the perfect cell, with the atoms held. Those are the states that were stable in r²SCAN or might become so, and the hybrid hasn't tested any other charge. The valence-band top is the perfect cell's highest level, moved by r²SCAN's step from its k-point to the true top, and the gap of 2.9 eV is DD-RSH-CAM's by our DFT code. DD-RSH-CAM's share of exact exchange falls from 100% at short range to 18% at long range, which is the inverse of the crystal's electronic permittivity, and is half way between at 0.4 Å.", "As the Fermi level rises through the gap, the defect's charge goes from +2 to 0. (+2/0) lies 1.68 eV above the valence-band top and 1.25 eV below the conduction-band bottom. It takes more than one electron at once (negative U), and there the charge +1 lies 0.43 eV higher. No negative state was found to be stable in the gap.", "Counting from the valence-band top, the study from r²SCAN's energies, in HSE06's gap of 2.3 eV, has (+2/0) at 1.20 eV. That puts (+2/0) 1.13 eV below HSE06's conduction-band bottom.", "At a charge of +2, its nearest Zn (at first 2.36 Å away) moves about 0.65 Å outwards, and its 3 nearest Cd (at first 2.54 Å away) move about 0.6 Å outwards. At a charge of 0, its nearest Zn (at first 2.36 Å away) moves about 0.65 Å outwards, and its 3 nearest Cd (at first 2.54 Å away) move about 0.5 Å inwards."]}, "run_times": {"this_property": ["Our DFT code, r²SCAN DFPT permittivity and Born charges with their ground state (8 atoms, 5×5×5 k-mesh, further k-points of its own for the field's response): 42 s on 4 vCPUs (AMD EPYC).", "Our DFT code, RPA@r²SCAN dielectric matrix at one q-point with its ground state (8 atoms, 4 k-points, 794 empty bands, 150 eV screening cutoff): 12 s on 16 vCPUs (AMD EPYC).", "Our DFT code, DD-RSH-CAM single point (8 atoms, 54 k-points): 22 s on 16 vCPUs (AMD EPYC).", "Our DFT code, r²SCAN single point (8 atoms, 54 k-points): 11 s on 4 vCPUs (Intel Xeon).", "Our DFT code, HSE06 single point (8 atoms, 54 k-points): 15 s on 16 vCPUs (AMD EPYC).", "Our DFT code, r²SCAN single point with band energies (8 atoms, 5×5×5 k-mesh, bands at 4 k-points): 6 s on 4 vCPUs (AMD EPYC).", "Our DFT code, r²SCAN DFPT Γ-point phonons, permittivity and Born charges with their ground state (8 atoms, 5×5×5 k-mesh, further k-points of its own for the field's response): 21 s on 16 vCPUs (AMD EPYC).", "pydefect, finite-size charge corrections, 19 runs: 2 to 4 s each on 4 vCPUs, summing to 47 s.", "Its runs, timed or not, include those on the perfect crystal, and the semilocal search for the defect's structures."]}}